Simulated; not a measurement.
{"formula": "Co2Ta9S6", "space_group": "P-62m", "property": "phonon-limited electrical resistivity", "method": {"name": "An attempt at harmonic phonons and their coupling to each spin's electrons by linear response in PBEsol, without spin–orbit coupling", "program": "dft", "known_error": "It leaves out magnons and disorder of the spins, and in our tests it gave 0.24 to 0.79 times the measured resistivities of seven magnets that are ordered at 300 K, and Fe's current a polarisation of 21%, against 77% measured in a film (arXiv:2412.20531)."}, "notes": ["It's in PBEsol since the DFT code's linear response in r²SCAN doesn't take magnets.", "The remaining notes are on the crystal's structure and ground state.", "A measured crystal that otherwise matches it is reported with a distortion to a lower symmetry, which the calculated one lacks.", "r²SCAN can give a metal moments that are too large, or that the real one lacks, and can choose the wrong order."], "caution": "The crystal's structure or ground state is in some doubt; see the notes after the results.", "structure": {"cell": {"a": 10.224, "c": 3.346}, "sites": [["Co", "2c", "1/3", "2/3", 0], ["Ta", "3f", 0.4556, 0, 0], ["Ta", "6k", 0.2002, 0.737, 0.5], ["S", "3f", 0.7037, 0, 0], ["S", "3g", 0.2728, 0, 0.5]], "relaxed_in": "r²SCAN", "starting_structure": "a calculated one from the Materials Project"}, "values": {"resistivity_300K_microohm_cm": null}, "ground_state": {"method": "r²SCAN", "program": "dft", "energy_above_hull_meV_per_atom": 0, "magnetic_order": "antiferromagnetic"}, "notes_on_the_results": {"notes": ["No value is given. PBEsol loses its moments, so the response would be of another state than the ground state's. Either state may be the real one.", "The remaining notes are on the crystal's structure and ground state.", "In its magnetic order, a distortion shifts atoms by up to 0.01 Å, which is averaged out in the structure that is given."]}, "run_times": {"this_property": ["PBEsol single point (34 atoms, 16 k-points, spin-polarised): 83 s on 4 vCPUs (AMD EPYC).", "PBEsol single point, 2 runs (34 atoms, 160 k-points): 39 s and 93 s (spin-polarised) on 16 vCPUs (AMD EPYC).", "PBEsol relaxation (34 atoms, 72 k-points, 5 steps): 39 s on 16 vCPUs (AMD EPYC).", "Together these used 51 vCPU-minutes."]}}